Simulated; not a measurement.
{"formula": "Na3BiCd2O6", "space_group": "C2/m", "property": "effective masses", "method": {"name": "r²SCAN without spin–orbit coupling or phonons, as the bare bands' conductivity masses, averaged over each edge's carriers at 300 K", "program": "The DFT code and BoltzTraP2 26.3.1"}, "notes": ["A carrier's mass is the harmonic mean over directions.", "The distance to the next band is the least at one k-point, among the states within 0.1 eV of the edge.", "Spin–orbit coupling on its heavy atoms can change the masses markedly.", "Coordinates of k are in the reciprocal axes of the conventional cell.", "The remaining notes are on the crystal's structure and ground state.", "The gap of an oxide of Zn, Cd, In or tetravalent Sn in r²SCAN is often half the real one."], "caution": "Some of these results are doubtful; see the notes after them.", "values": {"electron_mass_mₑ": 0.35, "electron_masses_by_direction_mₑ": {"at 9° from the normal to the ab plane": 0.37, "across that direction": 0.34}, "electron_density_of_states_mass_mₑ": 0.34, "effective_density_of_conduction_states_at_300_K_per_cm3": 5e+18, "conduction_bottom_at": "Γ", "distance_to_the_next_conduction_band_eV": 3.45, "hole_mass_mₑ": 5.4, "hole_masses_by_direction_mₑ": {"along b": 3.8, "at 2° from a": 5.2, "at 2° from the normal to the ab plane": 10}, "hole_density_of_states_mass_mₑ": 11, "effective_density_of_valence_states_at_300_K_per_cm3": 9.2e+20, "valence_top_at": "near k = (0.29, 0, 0.38)", "distance_to_the_next_valence_band_eV": 0.0}, "structure": {"cell": {"a": 5.765, "b": 9.954, "c": 5.785, "beta": 109.75}, "sites": [["Na", "2a", 0, 0, 0], ["Na", "4g", 0, 0.3294, 0], ["Bi", "2d", 0, 0.5, 0.5], ["Cd", "4h", 0, 0.1666, 0.5], ["O", "4i", 0.268, 0, 0.718], ["O", "8j", 0.2274, 0.3465, 0.7234]], "relaxed_in": "r²SCAN", "starting_structure": "a calculated one from the Alexandria database"}, "ground_state": {"method": "r²SCAN", "program": "dft", "energy_above_hull_meV_per_atom": 0, "magnetic_order": "none"}, "notes_on_the_results": {"notes": ["The gap of these bands, 1.42 eV, is well under HSE06's with spin–orbit coupling, 2.38, so their edges may be other states than the real ones, or have other shapes.", "A check of the slopes at some points suggests that the interpolation makes the holes about 10% too heavy."], "on_the_method": {"known_error": "We have no test on bands as narrow as its holes', whose masses depend strongly on the functional, and whose real carriers often hop as small polarons."}}, "run_times": {"this_property": ["r²SCAN single point with band energies, 2 runs (12 atoms, 63 k-points): 8 s (bands at 1 k-point) and 16 s (bands at 100 k-points) on 4 vCPUs (AMD EPYC).", "r²SCAN single point with band energies, 4 runs (12 atoms, 63 k-points): from 12 s (bands at 307 k-points) to 13 s (bands at 320 k-points) on 16 vCPUs (AMD EPYC), summing to 50 s.", "BoltzTraP2, band interpolation and Boltzmann transport (12 atoms, 5 bands, 632 irreducible k-points): 11 s on 4 vCPUs (Intel Xeon).", "Together these used 16 vCPU-minutes."]}}